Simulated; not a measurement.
{"formula": "Ti2PdSn", "space_group": "I4/mmm", "property": "magnetic ordering temperature, exchange couplings and magnons", "method": {"name": "r²SCAN linear response, with a classical Monte Carlo", "program": "The DFT code and UppASD 6.0.2"}, "notes": ["The spins are turned slightly, with all the electrons free to relax, and the energy is mapped on E = −Σ J e·e over pairs of unit vectors, so a positive J favours parallel spins.", "The Curie–Weiss temperature is much rougher than an ordering temperature, and can have the wrong sign where couplings compete.", "A coupling's neighbours are the number of such pairs that an atom of its first site has, on average.", "The values leave out spin–orbit coupling.", "The remaining notes are on the crystal's structure and ground state.", "r²SCAN can give a metal moments that are too large, or that the real one lacks, and can choose the wrong order."], "caution": "Some of these results are doubtful; see the notes after them.", "structure": {"cell": {"a": 4.029, "c": 8.501}, "sites": [["Ti", "4d", 0, 0.5, 0.25], ["Pd", "2a", 0, 0, 0], ["Sn", "2b", 0, 0, 0.5]], "relaxed_in": "r²SCAN", "starting_structure": "a calculated one from the Alexandria database"}, "values": {"curie_temperature_K": 211, "mean_field_temperature_K": 402, "curie_weiss_temperature_K": 402, "model_keeps_the_order": true, "magnon_bandwidth_meV": 537, "mean_spins_with_what_they_induce_μB": {"Ti": 1.08}, "chief_couplings": [{"pair": "Ti–Ti", "distance_Å": 2.85, "neighbours": 4, "J_meV": 33.4}, {"pair": "Ti–Ti", "distance_Å": 4.03, "neighbours": 4, "J_meV": -8.0}, {"pair": "Ti–Ti", "distance_Å": 4.25, "neighbours": 2, "J_meV": 1.4}, {"pair": "Ti–Ti", "distance_Å": 5.12, "neighbours": 8, "J_meV": -1.0}, {"pair": "Ti–Ti", "distance_Å": 5.86, "neighbours": 4, "J_meV": 1.5}, {"pair": "Ti–Ti", "distance_Å": 5.86, "neighbours": 4, "J_meV": 0.0}]}, "ground_state": {"method": "r²SCAN", "program": "dft", "energy_above_hull_meV_per_atom": 5, "magnetic_order": "ferromagnetic"}, "notes_on_the_results": {"notes": ["In this calculation it is a metal. The moment on Pd (0.13 μB) counts as induced, and not as a spin. Induced moments are by Hirshfeld's partitioning.", "All of one atom's couplings add up to: Ti +104 meV. The model fades them out between 12 and 24 Å, and each sum is of the faded ones, though the chief couplings are given whole.", "In the model this order is stable against every small turn, so no spiral, canting or other order lies lower.", "Moments this small change their size as they turn, which the model leaves out, so the temperatures may be wrong by a factor of two or more. Couplings that oppose this order cancel 37% of those that favour it. The Monte Carlo's figure is sensitive to errors in that share.", "The magnons are from linear spin-wave theory without anisotropy, and the stiffness D of ħω = Dq² is 202 meV Å², the geometric mean of three principal values that run from 81 to 320. That is an exchange stiffness A of 2.5 pJ/m. But the long waves depend too much on distant couplings for that to be given as a value. The higher magnons would be broadened by the electrons' spin flips. The model holds these small moments at a fixed size, so its magnons may be far off.", "The response is on a k-mesh of 1,728 points, with a smearing of 0.1 eV.", "A metal's distant couplings converge slowly. In our test on 142 metals of up to 16 atoms, by the force theorem, a k-mesh 1.5 times as fine, with the couplings faded out by 36 Å, changed the mean-field temperature by a median 1%. It changed those stiffnesses and magnon speeds that we would give as values by a median 3%, and one in ten by over 14%, and it reversed the order's stability against small turns in 9 of the metals."]}, "run_times": {"this_property": ["r²SCAN single point (4 atoms, 200 k-points, spin-polarised, light settings): 6 s on 4 vCPUs (AMD EPYC).", "r²SCAN single point with exchange couplings (4 atoms, 12×12×12 k-mesh, spin-polarised): 5.8 min on 4 vCPUs (Intel Xeon).", "UppASD, classical Heisenberg Monte Carlo temperature scan with the model's ground state and spin waves (2 spins and 1,678 couplings per cell, supercells of some thousands of spins): 6.5 min on 4 vCPUs (AMD EPYC).", "Together these used 50 vCPU-minutes."]}}